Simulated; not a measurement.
{"formula": "V3O5", "space_group": "P-1", "property": "electric field gradients and quadrupole couplings", "method": {"name": "r²SCAN+U (U = 1 eV on V)", "program": "dft", "known_error": "In our tests on 74 crystals, none a known magnet or with a U, 83 quadrupole couplings lay typically 10% from the measured ones, but small ones can be far off, and in four salts with nearly degenerate d orbitals Fe's Mössbauer splittings were mostly 1.6 to 3 times too large."}, "notes": ["The gradients are for atoms at rest. Vzz is the tensor's principal value of largest size. A coupling is the size of eQVzz/h, for the isotope's tabulated quadrupole moment Q (Stone, IAEA, INDC(NDS)-0833, 2021). A site's number counts its element's sites in the structure's order.", "The gradients are those of the magnetic state, whose order, uneven filling of the orbitals or slight distortion can give a site a gradient or an asymmetry that the structure's symmetry forbids. Where it makes a site's atoms differ, the largest is given. An NQR line leaves out the hyperfine field of that order, which would split it.", "The remaining notes are on the crystal's structure and ground state.", "In our tests on oxides, the gap in r²SCAN with a U missed measured ones by 0.5 eV on average, and was about as often too wide as too narrow.", "r²SCAN+U can choose the wrong magnetic order, or give one to a crystal that really has none.", "With a U, an order of the d orbitals can distort a crystal far more than it really does."], "caution": "The crystal's structure or ground state is in some doubt; see the notes after the results.", "values": {"sites": {"V1": {"Vzz_1e21_V_per_m2": -6.99, "asymmetry": 0.51, "Vzz_axis": "at 90° to its shortest bond (to O)", "isotope": "51V", "quadrupole_coupling_size_MHz": 8.78, "highest_NQR_line_MHz": 1.83}, "V2": {"Vzz_1e21_V_per_m2": -7.46, "asymmetry": 0.57, "Vzz_axis": "at 75° to its shortest bond (to O)", "isotope": "51V", "quadrupole_coupling_size_MHz": 9.38, "highest_NQR_line_MHz": 1.94}, "V3": {"Vzz_1e21_V_per_m2": 6.44, "asymmetry": 0.17, "Vzz_axis": "towards a neighbouring O", "isotope": "51V", "quadrupole_coupling_size_MHz": 8.09, "highest_NQR_line_MHz": 1.73}, "V4": {"Vzz_1e21_V_per_m2": -5.51, "asymmetry": 0.26, "Vzz_axis": "at 71° to its shortest bond (to O)", "isotope": "51V", "quadrupole_coupling_size_MHz": 6.93, "highest_NQR_line_MHz": 1.47}, "O1": {"Vzz_1e21_V_per_m2": -1.55, "asymmetry": 0.18, "isotope": "17O", "quadrupole_coupling_size_MHz": 0.962, "highest_NQR_line_MHz": 0.287}, "O2": {"Vzz_1e21_V_per_m2": -3.64, "asymmetry": 0.09, "isotope": "17O", "quadrupole_coupling_size_MHz": 2.25, "highest_NQR_line_MHz": 0.675}, "O3": {"Vzz_1e21_V_per_m2": 2.49, "asymmetry": 0.66, "isotope": "17O", "quadrupole_coupling_size_MHz": 1.54, "highest_NQR_line_MHz": 0.431}, "O4": {"Vzz_1e21_V_per_m2": -2.87, "asymmetry": 0.64, "isotope": "17O", "quadrupole_coupling_size_MHz": 1.78, "highest_NQR_line_MHz": 0.499}, "O5": {"Vzz_1e21_V_per_m2": 3.19, "asymmetry": 0.73, "isotope": "17O", "quadrupole_coupling_size_MHz": 1.97, "highest_NQR_line_MHz": 0.545}}}, "structure": {"cell": {"a": 5.086, "b": 5.62, "c": 6.948, "alpha": 108.93, "beta": 90.8, "gamma": 116.69}, "sites": [["V", "1a", 0, 0, 0], ["V", "1b", 0, 0, 0.5], ["V", "2i", 0.3618, 0.733, 0.2758], ["V", "2i", 0.3721, 0.738, 0.7768], ["O", "2i", 0.0502, 0.3957, 0.1647], ["O", "2i", 0.1925, 0.9921, 0.2485], ["O", "2i", 0.2674, 0.8334, 0.5515], ["O", "2i", 0.3471, 0.3728, 0.6613], ["O", "2i", 0.4168, 0.1532, 0.939]], "relaxed_in": "r²SCAN+U (U = 1 eV on V)", "starting_structure": "a calculated one from the Open Quantum Materials Database"}, "ground_state": {"method": "r²SCAN+U", "program": "dft", "energy_above_hull_meV_per_atom": 0, "magnetic_order": "ferromagnetic"}, "notes_on_the_results": {"notes": ["By Löwdin's projections, V1's d orbitals hold 3.25 electrons, and dxy + dx²−y² − (dxz + dyz)/2 − dz² is −0.56, with z along the axis of Vzz; V2's d orbitals hold 3.26 electrons, and dxy + dx²−y² − (dxz + dyz)/2 − dz² is −0.56, with z along the axis of Vzz; V3's d orbitals hold 3.19 electrons, and dxy + dx²−y² − (dxz + dyz)/2 − dz² is +0.48, with z along the axis of Vzz. These counts move charge from anions to cations, so they compare only between sites with like neighbours, and to about 0.03 electron. A positive imbalance makes Vzz more positive, but uneven p orbitals, which aren't counted, often outweigh it.", "The remaining notes are on the crystal's structure and ground state.", "The crystal's relaxation began in space group P2_1/c with 32 atoms in the primitive cell, and didn't keep that symmetry.", "The electrons with a U may settle in several states, and this is the lowest that a search found in this cell."]}, "run_times": {"this_property": ["r²SCAN+U single point with electric field gradients (64 atoms, 144 k-points, spin-polarised): 7.1 min on 32 vCPUs (AMD EPYC).", "r²SCAN+U single point (64 atoms, 144 k-points, spin-polarised): 11 min on 32 vCPUs (AMD EPYC).", "Together these used 9.5 vCPU-hours."]}}